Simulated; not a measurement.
{"formula": "Tb3YS6", "space_group": "R-3", "property": "relaxed structure and formation energy", "method": {"name": "r²SCAN+rVV10", "program": "our DFT code"}, "notes": ["A learned potential took the relaxation's first steps, and DFT finished it. No distortion of lower symmetry was looked for, except any that an order of spins or orbitals brings, so the crystal may be unstable against one.", "The hull is built from a list of measured and predicted phases of these elements, in the same method. Most of those were relaxed by a learned potential and then loosely by DFT, which in a few left the potential's cell as it was.", "A label such as Y1 counts that element's sites, in the structure's order.", "Our list of phases has no other structure of this formula, so none was compared.", "Tb is calculated as trivalent, with its 4f electrons held in the core, so their moment and levels are left out. Its PAW file is pslibrary's, regenerated with an added f projector that was set by agreement with VASP.", "Holding 4f in the core leaves false steps in formation energy from one lanthanide to the next. The energy above the hull mostly cancels these steps. A frozen 4f shell overstates the lanthanides' contraction. In our r²SCAN tests against measured cells, insulators' volumes were typically 2% too large with Pr or Nd and 1 to 2% too small with Dy to Tm, against 0.5% too large with Y, La or Lu.", "The gap in r²SCAN+rVV10 is usually too narrow, but the 4f levels that are left out, above all Pr's and Tb's, can really lie inside a wide gap, and make the real one narrower still."], "values": {"formation_energy_eV_per_atom": -2.387, "energy_above_hull_meV_per_atom": 55, "band_gap_eV": 2.97, "gap_is_direct": true, "least_direct_gap_eV": 2.97, "density_g_per_cm3": 4.9, "volume_Å3_per_atom": 25.67, "magnetic_order_without_4f_moments": "none", "dimensions_of_bonding": 3, "is_polar": false, "nearest_neighbours_Å": {"Y–S": 2.67, "Tb–S": 2.71}, "neighbours": {"Tb": "6 S at 2.71 to 2.83 Å", "Y1": "6 S at 2.67 Å [YS₆ octahedron, angles 84 to 96°]", "Y2": "6 S at 2.71 Å [YS₆ octahedron, angles 84 to 96°]", "S1": "3 Tb (1 at 2.71, 1 at 2.78 and 1 at 2.83 Å) and 1 Y at 2.71 Å", "S2": "1 Y at 2.67 Å and 3 Tb (1 at 2.71, 1 at 2.73 and 1 at 2.80 Å)"}, "shortest_distances_of_other_pairs_Å": {"Tb–Y": 3.97}, "lowest_mixture_of_other_formulas": [{"formula": "Tb2S3", "space_group": "Pnma", "share_of_atoms": 0.75, "formation_energy_eV_per_atom": -2.447, "structure_is_from": "the Materials Project"}, {"formula": "Y2S3", "space_group": "Pnma", "share_of_atoms": 0.25, "formation_energy_eV_per_atom": -2.427, "structure_is_from": "the Materials Project"}], "energy_above_that_mixture_meV_per_atom": 55}, "structure": {"cell": {"a": 11.438, "c": 13.596}, "sites": [["Tb", "18f", 0.0495, 0.27, 0.2029], ["Y", "3a", 0, 0, 0], ["Y", "3b", 0, 0, 0.5], ["S", "18f", 0.0193, 0.2126, 0.3977], ["S", "18f", 0.0312, 0.1932, 0.8746]], "relaxed_in": "r²SCAN+rVV10", "before_relaxation": {"source": "a calculated one from the Alexandria database", "space_group": "R-3", "cell": {"a": 11.519, "c": 13.696}, "sites": [["Tb", "18f", 0.0494, 0.27, 0.2032], ["Y", "3a", 0, 0, 0], ["Y", "3b", 0, 0, 0.5], ["S", "18f", 0.0208, 0.2139, 0.3985], ["S", "18f", 0.0312, 0.1929, 0.874]]}}, "notes_on_the_results": {"notes": ["Through its 6 S, Tb shares edges with 4 Tb and 2 Y, and corners with 4 Tb (Tb–S–Tb 127 to 128°) and 2 Y. Through its 6 S, each Y shares edges with 6 Tb, and corners with 6 Tb.", "The formation energy is relative to hcp Tb (taken without spin, though weak 5d moments would lower that metal by about 20 meV per atom in r²SCAN with 4f frozen), hcp Y (ferromagnetic in r²SCAN+rVV10, unlike the real metal; the moments lower that metal by about 40 meV per Y atom) and orthorhombic S₈.", "The Y₂S₃ in the mixture lies 10 meV per atom below a measured form, which is in space group P2_1/m (COD 4030479).", "No moments survive from a start with parallel spins.", "The band gap is direct, at Γ. The conduction bands are as low at a point near k = (0.28, −0.17, 0.11), to within 0.01 eV. Here k is in the reciprocal axes of the conventional cell."], "on_the_method": {"known_error": "On compounds with a large volume per atom in our tests, it missed measured formation enthalpies by 0.06 eV per atom and volumes by 1.7% on average. Its competing phases and elements may have used any of our builds. Put on one zero, their energies agreed within 0.13 meV per atom in nine of ten, but about one magnetic run in fifty ended in another state."}}, "run_times": {"relaxation_and_ground_state": ["The learned potential PET-OMat, first guess at the structure, which DFT may not use (20 atoms): 11 s on 4 vCPUs (AMD EPYC).", "Our DFT code, r²SCAN+rVV10 single point, 2 runs (20 atoms): 11 s (81 k-points) and 12 s (3×3×3 k-mesh, spin-polarised) on 16 vCPUs (Intel Xeon).", "Our DFT code, r²SCAN+rVV10 relaxation (20 atoms, 3×3×3 k-mesh, 4 steps): 8 s on 16 vCPUs (Intel Xeon).", "Our DFT code, r²SCAN+rVV10 single point with band energies, 2 runs (20 atoms, 3×3×3 k-mesh): 8 s (bands at 22 k-points) and 9 s (bands at 34 k-points) on 16 vCPUs (Intel Xeon).", "Together these used 14 vCPU-minutes."]}}